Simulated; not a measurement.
{"formula": "Mg2Co2AgZn5", "space_group": "P4/mbm", "property": "pair of antisites", "of": {"defect": "Co and Zn on each other's sites", "charge": 0}, "method": {"name": "r²SCAN supercell, relaxed in a fixed cell", "program": "dft", "known_error": "It wasn't checked against measurement; in our tests larger cells changed it by up to 0.52 eV, and may change it by more where the two atoms aren't neighbours or leave their sites."}, "notes": ["Two nearby atoms of unlike elements, from among Ag, Co, Mg and Zn, were exchanged in an antiferromagnetic supercell of 120 atoms that repeats every 12.0 Å, and all atoms were relaxed in the fixed cell.", "An element's sites are numbered in the order in which the structure lists them.", "The remaining notes are on the crystal's structure and ground state.", "r²SCAN puts the magnetic metals Cr, Fe and Co too low in energy beside many of their compounds, so one that has been made can seem unstable, most of all where that element is among its competing phases.", "r²SCAN can give a metal moments that are too large, or that the real one lacks, and can choose the wrong order."], "caution": "The crystal's structure or ground state is in some doubt; see the notes after the results.", "structure": {"cell": {"a": 8.658, "c": 3.988}, "sites": [["Mg", "4g", 0.1831, 0.6831, 0], ["Co", "4g", 0.3939, 0.8939, 0], ["Ag", "2a", 0, 0, 0], ["Zn", "2c", 0, 0.5, 0.5], ["Zn", "8j", 0.0705, 0.2116, 0.5]], "relaxed_in": "r²SCAN", "starting_structure": "a calculated one from the Alexandria database"}, "values": {"energy_to_exchange_two_nearby_atoms_eV": -0.24}, "ground_state": {"method": "r²SCAN", "program": "dft", "energy_above_hull_meV_per_atom": 140, "magnetic_order": "antiferromagnetic"}, "notes_on_the_results": {"notes": ["The cheapest pair that stays exchanged is Co–Zn1 (5.21 Å), whose exchange takes −0.24 eV. Since that is below zero, the crystal is lower with some atoms exchanged than in this order.", "The mean distance to the atoms that were nearest to each site goes from 2.54 to 2.61 Å with Zn on Co's site (3 Mg, 1 Co and 6 Zn, which end at 2.42 to 2.70 Å) and from 2.48 to 2.44 Å with Co on Zn1's site (4 Co and 4 Zn, which end at 2.34 to 2.54 Å).", "The exchanged atoms' moments: Co +1.8 μB, against +1.2 on its own site. Each is counted in a sphere whose size follows the atom's shortest bond, so part of a change can come from that. It has a net moment of 0.51 μB.", "A learned potential (PET-OMat) gave DFT its first guesses, and found no other low minimum by pushing the atoms around this pair, leaving aside any in which it goes back. Also relaxed: Co–Zn1 (2.38 Å), 0.01 eV higher; Co–Zn1 (5.23 Å), 0.05 eV higher; another Co–Zn1 (2.38 Å), 0.09 eV higher; Mg–Zn2 (2.93 Å), 0.55 eV higher; another Mg–Zn2 (2.93 Å), 0.55 eV higher; Co–Zn2 (4.58 Å), 0.56 eV higher; Co–Zn2 (4.40 Å), 0.56 eV higher; another Co–Zn2 (4.58 Å), 0.56 eV higher; Co–Zn2 (4.41 Å), 0.60 eV higher; Ag–Zn2 (2.77 Å), 0.61 eV higher; Ag–Zn2 (2.78 Å), 0.62 eV higher; Ag–Mg (3.16 Å), 0.63 eV higher; and 13 more. Part of that comparison is only on the relaxation's coarser k-points. Co–Mg (2.59 Å) and another Co–Mg (2.59 Å) don't count, since on relaxing one of the two atoms goes back to its own site. Further pairs were relaxed only with that potential, which puts Ag–Zn1 (4.77 Å), another Ag–Zn1 (4.77 Å), Co–Mg (2.58 Å) and another Co–Mg (2.58 Å) higher, though it can misrank them.", "The remaining notes are on the crystal's structure and ground state.", "In its magnetic order, a distortion strains the crystal by up to 0.2%, which is averaged out in the structure that is given."]}, "run_times": {"this_property": ["Choice of a supercell, 2 runs: 1 s each on 16 vCPUs (AMD EPYC).", "The learned potential PET-OMat, relaxations of a supercell with an antisite pair, 2 runs (120 atoms): 73 s (2 defect positions) and 1.8 min (30 defect positions) on 16 vCPUs (AMD EPYC).", "r²SCAN relaxation in a fixed cell, 36 runs (120 atoms, 3×3×3 k-mesh, spin-polarised): from 6.0 min (4 steps) to 73 min (17 steps) on 16 vCPUs, summing to 15 h.", "r²SCAN single point, 30 runs (spin-polarised): from 33 s (40 atoms, 81 k-points) to 27 min (120 atoms, 3×3×3 k-mesh) on 16 vCPUs, summing to 7.0 h.", "r²SCAN single point, 5 runs (120 atoms, 96 k-points, spin-polarised): 18 to 31 min each on 32 vCPUs, summing to 2.0 h.", "Together these used 419 vCPU-hours.", "Its runs, timed or not, include those on the perfect crystal."]}}